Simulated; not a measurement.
{"material": "amorphous Mo₅₄B₄₀P₆", "nominal_atomic_percent": {"B": 40.0, "Mo": 54.0, "P": 6.0}, "how_its_cells_were_made": "The learned potential PET-MAD-S 1.6 cooled 6 melts of about 100 atoms (starting temperature 3500 to 3900 K) at 95 to 110 K/ps, with its pressure corrected to DFT's, to 45% of their starting temperature, and then to 300 K in a few ps. VASP, in r²SCAN at one k-point, without spin, then relaxed each glass's atoms and volume at 0 K. So fast a quench leaves more disorder than a real glass has, and the composition may really crystallise or unmix.", "cells": 6, "density": {"method": "The volume that VASP's r²SCAN gave after the learned potential's quench.", "known_error": "Against 31 measured amorphous metals it was 3% high on average, and its root-mean-square error in a change was 9%.", "g_per_cm3": 8.18}, "resistivity": {"method": "Calculated by the Kubo–Greenwood formula, in r²SCAN without spin, by our plane-wave PAW DFT code, at 500 eV on a shifted 3×3×3 mesh. The formula's delta function is broadened to a half-width of 0.1 eV at 1/e of its height. The cells' conductivities are averaged over the axes and then over the cells. The structure is VASP's relaxed one, with no thermal motion, so the temperature enters only by the Fermi function. Spin–orbit coupling, localisation beyond the cell, and a real sample's impurities, voids and surfaces are left out.", "known_error": "It narrowly missed our bar on 93 measured amorphous metals with under 40% of Mn, Fe and Co. It was about 10% low on average, and the root-mean-square error of the logarithm was 26% (32% among films), against 53% for one constant. By a split made afterwards, the 71 that are based on transition metals give 21% against 28%, with 83% of clearly different pairs in the right order, where our bar is 85%. All ten that measure over 300 µΩ cm came out at 0.4 to 0.7 of that. Only one of the 93 held nitrogen, and none was a boride or phosphide of an early transition metal.", "numerical_tests": "In tests on other cells, a 4×4×4 mesh moved seven resistivities by −2 to +7%. In PBEsol, 200 atoms moved three glasses' by about 1%, and raised a better conductor's by 19%. Our own sum on VASP's matrix elements agreed within 3% in three cells, in r²SCAN and PBEsol.", "cautions": ["Some of these results are doubtful; see the notes after them."], "at_300_k_microohm_cm": 157.0, "its_standard_error_over_the_cells": 4.0, "by_cell_microohm_cm": {"1": 155.0, "2": 154.0, "3": 151.0, "4": 148.0, "5": 164.0, "6": 174.0}, "at_other_broadenings_microohm_cm": {"0.05 eV": 169.0, "0.2 eV": 147.0, "0.4 eV": 142.0}, "notes_on_the_results": {"cautions": ["In cells 2, 3, 5 and 6, the program found no broadening at which the conductivity is level at 300 K.", "Among the checked alloys that were calculated at 100 to 200 µΩ cm, one constant did as well as this method (22%), so a small difference from another such alloy may not be real."]}}, "thermal_conductivity": {"method": "The electrons' part is from the same Kubo–Greenwood sums, in r²SCAN without spin, by our plane-wave PAW DFT code. The vibrations' part is by the harmonic theory of Allen and Feldman, in r²SCAN without spin, by our plane-wave PAW DFT code. That relaxed the atoms of cells 1 and 2 again, and found the force constants by perturbation theory, at 500 eV and Γ with the levels smeared by 0.2 eV. They were interpolated to 4×4×4 wavevectors, and the theory's delta function was given a standard deviation of 0.82 meV. The structure is frozen at every temperature. Anharmonicity and the long free paths of sound waves are left out.", "known_error": "It failed our check on 17 totals from laboratories, with a root-mean-square error of the logarithm of 44%, against 42% for a guess from one resistivity for all. Without one paper's three Fe–Sn films, whose values are indirect, those are 27 and 39%. By a split made afterwards, the seven non-magnetic ones, all bulk glasses of Zr or Pd, give 9 and 15%, but are too few to judge by. The electrons' part has the resistivity's error. In five non-magnetic glasses the vibrations' part was 0.4 to 0.8 of what the measured total leaves after the Wiedemann–Franz law. Only room temperature was compared.", "cautions": ["Some of these results are doubtful; see the notes after them."], "total_at_300_k_w_per_m_k": 5.38, "electrons_part_at_300_k_w_per_m_k": 4.71, "their_lorenz_number_v2_per_k2": 2.47e-08, "vibrations_part_at_300_k_w_per_m_k": 0.67, "total_by_temperature_w_per_m_k": {"100 K": 2.03, "150 K": 2.91, "200 K": 3.74, "250 K": 4.56, "300 K": 5.38, "400 K": 7.03, "500 K": 8.7, "600 K": 10.4}, "notes_on_the_results": {"cautions": ["In cell 2, some interpolated modes away from Γ are imaginary, and are left out."]}}, "thermopower": {"method": "The same Kubo–Greenwood sums, in r²SCAN without spin, by our plane-wave PAW DFT code.", "known_error": "It isn't converged in the mesh or the broadening, and halving or doubling that flipped its sign in about a third of 270 alloys. In three papers' nine glasses, eight of them based on Ca or Ga, its sign was right, and its root-mean-square error was 4 µV/K, against 6 for guessing zero. It didn't follow their changes with composition.", "at_300_k_microvolt_per_k": -1.8, "its_standard_error_over_the_cells": 1.0, "at_other_broadenings_microvolt_per_k": {"0.05 eV": -5.3, "0.2 eV": -2.0}}, "density_of_states": {"method": "Our sums over the same levels, in r²SCAN without spin, by our plane-wave PAW DFT code, each broadened by exp(−x²/s²) with s = 0.15 eV, and counting both spins.", "known_error": "It wasn't checked against measurements. A measured Sommerfeld coefficient is larger than the bare one, by the electrons' coupling to vibrations and spins.", "at_the_fermi_level_per_ev_and_atom": 0.47, "bare_sommerfeld_coefficient_mj_per_k2_and_mole_of_atoms": 1.1, "by_depth_below_the_fermi_level_per_ev_and_atom": {"0.5 eV": 0.48, "1 eV": 0.51, "1.5 eV": 0.57, "2 eV": 0.63, "2.5 eV": 0.68, "3 eV": 0.72, "3.5 eV": 0.73, "4 eV": 0.7, "4.5 eV": 0.65, "5 eV": 0.55, "5.5 eV": 0.46, "6 eV": 0.4, "6.5 eV": 0.32, "7 eV": 0.21, "7.5 eV": 0.2, "8 eV": 0.15}}, "thermodynamics": {"method": "Our harmonic sums over the modes of cells 1 and 2, in r²SCAN without spin, by our plane-wave PAW DFT code, at constant volume and with no part for electrons or spins.", "known_error": "They weren't checked against measurements. They leave out anharmonicity, expansion, the glass transition and the configurational entropy.", "heat_capacity_j_per_g_k": {"100 K": 0.157, "150 K": 0.228, "200 K": 0.277, "250 K": 0.312, "300 K": 0.338, "400 K": 0.37, "500 K": 0.389, "600 K": 0.4}, "vibrational_entropy_at_300_k_j_per_k_and_mole_of_atoms": 21.5, "zero_point_energy_mev_per_atom": 62.8}, "run_times": ["r²SCAN ground state and Kubo–Greenwood sums in our DFT code, 6 runs (100 atoms): 99 to 128 s each on 16 vCPUs (AMD EPYC).", "r²SCAN relaxation, perturbation theory and Allen–Feldman sums in our DFT code, 2 runs (100 atoms): 421 to 442 s each on 16 vCPUs (AMD EPYC)."]}